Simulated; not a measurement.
{"formula": "La4NiAg", "space_group": "P2_1/m", "property": "electric field gradients and quadrupole couplings", "method": {"name": "r²SCAN", "program": "our DFT code", "known_error": "These runs use our DFT code's usual PAW data, as the ground state did."}, "notes": ["The gradients are for atoms at rest. Vzz is the tensor's principal value of largest size. A coupling is the size of eQVzz/h, for the isotope's tabulated quadrupole moment Q (Stone, IAEA, INDC(NDS)-0833, 2021). A site's number counts its element's sites in the structure's order.", "The gradients are those of the magnetic state, whose order, uneven filling of the orbitals or slight distortion can give a site a gradient or an asymmetry that the structure's symmetry forbids. Where it makes a site's atoms differ, the largest is given. An NQR line leaves out the hyperfine field of that order, which would split it."], "caution": "Some of these results are doubtful; see the notes after them.", "structure": {"cell": {"a": 6.403, "b": 7.276, "c": 8.276, "beta": 109.51}, "sites": [["La", "2e", 0.0625, 0.25, 0.4207], ["La", "2e", 0.0791, 0.25, 0.8712], ["La", "4f", 0.4774, 0.0054, 0.2737], ["Ni", "2e", 0.7088, 0.25, 0.5538], ["Ag", "2e", 0.7151, 0.25, 0.0564]], "relaxed_in": "r²SCAN", "starting_structure": "a calculated one from the Alexandria database"}, "values": {"sites": {"La1": {"Vzz_1e21_V_per_m2": 3.67, "asymmetry": 0.8, "Vzz_axis": "at 40° to its shortest bond (to Ni)", "isotope": "139La", "quadrupole_coupling_size_MHz": 18.3, "highest_NQR_line_MHz": 3.65}, "La2": {"Vzz_1e21_V_per_m2": 4.62, "asymmetry": 0.05, "Vzz_axis": "at 32° to its shortest bond (to Ni)", "isotope": "139La", "quadrupole_coupling_size_MHz": 23.0, "highest_NQR_line_MHz": 4.93}, "La3": {"Vzz_1e21_V_per_m2": 10.7, "asymmetry": 0.25, "Vzz_axis": "at 82° to its shortest bond (to Ni)", "isotope": "139La", "quadrupole_coupling_size_MHz": 53.5, "highest_NQR_line_MHz": 11.4}, "Ni": {"Vzz_1e21_V_per_m2": 6.42, "asymmetry": 0.2, "isotope": "61Ni", "quadrupole_coupling_size_MHz": 25.1, "highest_NQR_line_MHz": 12.7}, "Ag": {"Vzz_1e21_V_per_m2": 8.76, "asymmetry": 0.43}}}, "ground_state": {"method": "r²SCAN", "program": "our DFT code", "energy_above_hull_meV_per_atom": 27, "magnetic_order": "antiferromagnetic"}, "notes_on_the_results": {"notes": ["The gradient at Ni is less sure than the known error says. In our repeats of gradients over 0.3 × 10²¹ V/m² that passed our other checks, our DFT code's and VASP's sizes differed by over a quarter at 17 of 48 sites of Ni, against 4% of the sites of most other elements.", "At Ni and Ag, a coarser mesh of k-points may change the gradient by up to a quarter, or by 0.04 × 10²¹ V/m² where it is small.", "The remaining notes are on the crystal's structure and ground state.", "DFT often gives a metal weak moments that the real one lacks, so this one's may not be real."]}, "run_times": {"this_property": ["Our DFT code, r²SCAN single point with electric field gradients (12 atoms, 528 k-points, spin-polarised): 8.2 min on 16 vCPUs (Intel Xeon).", "Our DFT code, r²SCAN single point with electric field gradients on a coarser k-mesh as a check (12 atoms, 252 k-points, spin-polarised): 3.8 min on 16 vCPUs (Intel Xeon).", "Together these used 3.2 vCPU-hours."]}}